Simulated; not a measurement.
{"formula": "RbPaVO4", "space_group": "Imma", "property": "band gap", "method": {"name": "HSE06, without phonons or spin–orbit coupling, but for the values that name the coupling", "program": "dft", "known_error": "In our tests on seven magnetic oxides of Ti or V, HSE06's gap was 0.9 to 2.2 eV wider than the measured one."}, "notes": ["Whether the gap is direct is judged in the zone of the magnetic cell, which is twice as large as the crystal's primitive cell and folds its bands.", "Excitations within a partly filled d shell can absorb light far below this gap.", "That is with the moments along c, and is only an estimate, since a magnet's band edges may be other states in the two methods.", "The remaining notes are on the crystal's structure and ground state.", "Few compounds of Pa have been made, so a missing competing phase is likelier than usual.", "r²SCAN+U can choose the wrong magnetic order, or give one to a crystal that really has none."], "caution": "The crystal's structure or ground state is in some doubt; see the notes after the results.", "structure": {"cell": {"a": 7.255, "b": 7.29, "c": 8.747}, "sites": [["Rb", "4e", 0, 0.25, 0.6146], ["Pa", "4a", 0, 0, 0], ["V", "4c", 0.25, 0.25, 0.25], ["O", "8h", 0, 0.0641, 0.234], ["O", "8i", 0.1818, 0.25, 0.0052]], "relaxed_in": "r²SCAN+U (U = 1 eV on V)", "starting_structure": "a calculated one from the Alexandria database"}, "values": {"band_gap_eV": 2.65, "gap_type": "indirect", "least_direct_gap_eV": 2.69, "band_gap_with_spin_orbit_eV": 2.56, "sizes_of_the_largest_moments_within_atomic_spheres_μB": {"V": 2.27}}, "ground_state": {"method": "r²SCAN+U", "program": "dft", "energy_above_hull_meV_per_atom": 217, "band_gap_eV": 1.4, "band_gap_with_spin_orbit_eV": 1.31, "magnetic_order": "antiferromagnetic", "kind_of_order_is_decided_in_this_method": false}, "notes_on_the_results": {"notes": ["The gap with spin–orbit coupling is HSE06's, less the 0.09 eV that the coupling takes from the gap in r²SCAN+U on this structure.", "The remaining notes are on the crystal's structure and ground state.", "The magnetic order is undecided, since the lowest states are too close to rank with confidence.", "The gap depends on the order: in r²SCAN+U and on the same k-points, another state, with a net moment of 3.0 μB per formula unit, has a gap that is 0.06 eV narrower."]}, "run_times": {"this_property": ["HSE06 single point with band energies (28 atoms, 3×3×3 k-mesh, bands at 7 k-points, spin-polarised): 9.1 min on 16 vCPUs (AMD EPYC)."]}}